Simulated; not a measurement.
{"material": "a (111) superlattice of perovskite SrZrO₃ and BaZrO₃, with 1 and 1 planes of cations in turn, stress-free", "wanted": "its permittivity, soft modes and gap, as a capacitor's dielectric", "series": ["a (hkl) superlattice of perovskite SrZrO₃ and BaZrO₃, with 1 and 1 planes of cations in turn, stress-free: the layers' plane changes", "a (111) superlattice of perovskite SrZrO₃ and BaZrO₃, stress-free: the number of planes of each changes"], "method": "Plane-wave PAW DFT in VASP 6.6.1 (a patched build, r10), at 0 K and without spin, in a neutral periodic cell, Sr₄Ba₄Zr₈O₂₄. It has a cutoff of 600 eV, mostly the GW potentials, a correction for Pulay stress, and 8 k-points, moved a quarter of a step off Γ. The learned potential PET-MAD searched for distortions from 34 shaken starts, and PBEsol relaxed its lowest 3 minima and went on from the lowest. Each functional relaxed the atoms and the lattice itself, and went on downhill wherever a vibration at Γ was unstable, alone or with a strain, whose stiffness was taken from the learned potential. So only distortions with this cell's period were tried. Force constants are by central differences: along all 117 directions in PBEsol, and along the soft and polar ones (18 in r²SCAN+rVV10 and 18 in the LDA) in the others, with PBEsol's between the rest. Optical permittivities and Born charges are by perturbation theory, which VASP doesn't have for meta-GGAs. So each permittivity that is labelled r²SCAN+rVV10 has that functional's structure and forces, but PBEsol's optical part and Born charges on that structure. For fields of 1 MV/cm, the atoms are relaxed at fixed strain under the field's forces on their zero-field Born charges, with the symmetry that the field leaves. Gaps are on a finer mesh through Γ. A hybrid's is for the r²SCAN+rVV10 structure, as PBEsol's gap there plus the hybrid's change from it on a coarse mesh. The dielectric-dependent hybrid is PBE0 with its share of exact exchange set to 1 over PBEsol's mean optical permittivity there.", "definitions": "Permittivities are relative and at fixed strain, for one domain with classical ions at 0 K, and have no part from moving walls, hopping defects or carriers. a, b and c are the conventional axes of the ideal perovskite structure, as this cell deforms them. Where it shears them, values along a, b and c are along the three perpendicular directions that lie nearest to them. A mean is a third of the trace. A numerical range is for every force constant being 0.1 eV/Å² stiffer or softer, and a permittivity is given as over a value where a direction that carries a dipole is too flat to resolve. The permittivity between two fields is the change in electric displacement over the change in field, each applied to the relaxed cell. An axis's soft mode is the lowest transverse vibration that gives at least a tenth of the ions' permittivity along it, or else the one that gives most. Where several give about a tenth, a slight change in the forces can change which that is. A negative frequency is an imaginary one. A polar distortion is one that allows a polarisation which the ions on their ideal sites wouldn't, and may be only a dopant's off-centring. Shifts are from the nearest ideal sites, less the anions' mean shift. Their polarisation has no part from the electrons, and includes that of the atoms that move around a dopant or vacancy, which isn't ferroelectricity. Space groups hold within 0.012 Å, and coordinations are Hoppe's effective ones. A cell's framework is the bonds of the cations on Zr's sites, up to 1.3 times each one's mean length. The cell counts as its phase while it keeps most of the ideal framework's bonds, gains few others, and keeps roughly its shape, so it may be tilted, distorted, or rebuilt around a dopant.", "known_errors": ["Against measurements, where the first method is judged by marks that were set beforehand. In these checks alone, a cell with any polar distortion counts as having a 1/ε of 0, since none of the measured crystals is ferroelectric.", "1/ε of zirconates, hafnates, scandates and like perovskites at room temperature, in r²SCAN+rVV10, PBEsol and the LDA: 22 values are off by a mean 10%, 13% and 11%, or with signs −2.5%, −8% and −2.3% (mark 20%). That passes.", "1/ε between undoped oxides or their axes, in r²SCAN+rVV10, PBEsol and the LDA: 20 changes are off by 23%, 24% and 26% of their mean size (mark 50%); the sign is right in 20, 20 and 20 of 20 (mark 80%). That passes. Scored again afterwards, with each polar cell's own permittivity: 20 changes are off by 24%, 26% and 26% of their mean size; the sign is right in 20, 19 and 20 of 20.", "The permittivity in a field has no check against measurements for such oxides.", "Undoped oxides' soft modes at room temperature, in r²SCAN+rVV10, PBEsol and the LDA: 11 values are off by a mean 17%, 27% and 15%, or with signs −14%, −27% and −9% (mark 15%). That misses.", "Undoped oxides' lattice constants at room temperature, in r²SCAN+rVV10, PBEsol and the LDA: 12 values are off by a mean 0.2%, 0.3% and 1.2%, or with signs −0.2%, −0.3% and −1.2% (mark 0.5%). That passes.", "Undoped oxides' optical permittivity, which for the first method is PBEsol's on its structure, in r²SCAN+rVV10, PBEsol and the LDA: 7 values are off by a mean 15%, 16% and 15%, or with signs 15%, 16% and 15% (mark 10%). That misses.", "Undoped oxides' gaps, mostly optical ones, in HSE06, the dielectric-dependent hybrid, r²SCAN+rVV10, PBEsol and the LDA: 18 values are off by a mean 8%, 6%, 29%, 42% and 40%, or with signs −2.6%, 3.0%, −29%, −42% and −40% (mark 10%); 11 changes are off by 38%, 20%, 38%, 48% and 43% of their mean size (mark 50%); the sign is right in 10, 11, 10, 9 and 10 of 11 (mark 80%). That passes.", "No superlattice has a check against measurements.", "A ferroelectric cell's permittivity is that of one frozen domain. So a dopant or strain that makes it more polar can lower it here, and yet raise it at room temperature, by bringing the Curie point nearer. No such permittivity has a check against measurements.", "A finer k-mesh moved a soft mode's force constant by up to 0.1 eV/Å² in rutile, anatase and SrTiO₃, which is about 3% of a permittivity of 100, and 30% of one of 1,000. Equivalent axes can differ by as much. Four cases were repeated whole on finer meshes, which moved their gaps by under 1%.", "In the first 63 repeats in Quantum ESPRESSO, with other potentials, PBEsol's 1/ε differed by a median 3%. Soft crystals differed more: KTaO₃'s permittivity was about 330 here and 2,500 there, and BaO's 109 and 75.", "The learned potential slightly favours polar forms. Of the first 135 cells that were searched again from another seed, two ended lower, by 1 and 4 meV per formula unit. "], "doubts": ["Some of these results are doubtful; see the notes after them."], "static_permittivity_normal_to_the_layers": {"r²SCAN+rVV10": 43.3, "PBEsol": 46.1, "LDA": 39.5}, "static_permittivity_along_a_b_c": {"r²SCAN+rVV10": [39.9, 39.9, 39.1], "PBEsol": [42.4, 42.4, 43.1], "LDA": [36.9, 36.9, 37.4]}, "mean_static_permittivity": {"r²SCAN+rVV10": 39.6, "PBEsol": 42.6, "LDA": 37.0}, "principal_static_permittivities": {"r²SCAN+rVV10": [34.4, 39.1, 45.4], "PBEsol": [37.3, 43.1, 47.6], "LDA": [33.1, 37.4, 40.6]}, "optical_permittivity_along_a_b_c": {"PBEsol on the r²SCAN+rVV10 structure": [4.82, 4.82, 4.79], "PBEsol": [4.82, 4.82, 4.8], "LDA": [4.82, 4.82, 4.79]}, "normal to the layers": {"static_permittivity's_numerical_range": {"r²SCAN+rVV10": [41.6, 45.4], "PBEsol": [44.4, 47.9], "LDA": [38.4, 40.7]}, "permittivity_between_fields_of_±1_MV_per_cm": {"r²SCAN+rVV10": 43.6, "PBEsol": 46.3, "LDA": 39.6}, "polarisation_gained_in_each_field_uC_per_cm2": {"r²SCAN+rVV10": [3.78, 3.78], "PBEsol": [4.01, 4.01], "LDA": [3.42, 3.42]}, "energy_stored_in_each_field_J_per_cm3": {"r²SCAN+rVV10": [1.91, 1.91], "PBEsol": [2.0, 2.0], "LDA": [1.71, 1.71]}}, "soft_mode_along_a_b_c_per_cm": {"r²SCAN+rVV10": [77, 77, 114], "PBEsol": [117, 117, 110], "LDA": [127, 127, 116]}, "its_share_of_the_ions'_permittivity": {"r²SCAN+rVV10": [0.1, 0.1, 0.19], "PBEsol": [0.11, 0.11, 0.19], "LDA": [0.13, 0.13, 0.13]}, "the_cell's_lowest_and_highest_optical_vibration_per_cm": {"PBEsol": [57, 780]}, "gap_eV": {"r²SCAN+rVV10": 4.09, "PBEsol": 3.57, "LDA": 3.6, "HSE06": 5.12, "dielectric-dependent hybrid": 5.49}, "dielectric-dependent_hybrid's_share_of_exact_exchange": 0.208, "space_group": {"r²SCAN+rVV10": "Pmn2_1, with a polar distortion", "PBEsol": "Pmn2_1, with a polar distortion", "LDA": "Pmn2_1, with a polar distortion"}, "a_b_c_A": {"r²SCAN+rVV10": [4.156, 4.156, 4.137], "PBEsol": [4.142, 4.142, 4.123], "LDA": [4.109, 4.109, 4.089]}, "angles_deg": {"r²SCAN+rVV10": [90.0, 90.0, 90.0], "PBEsol": [90.0, 90.0, 89.9], "LDA": [90.0, 90.0, 89.9]}, "volume_per_formula_unit_A3": {"r²SCAN+rVV10": 71.44, "PBEsol": 70.75, "LDA": 69.05}, "mean_polar_shift_of_Zr_along_a_b_c_A": {"r²SCAN+rVV10": [-0.01, 0.01, 0.0], "PBEsol": [-0.011, 0.011, 0.0], "LDA": [-0.011, 0.011, 0.0]}, "polarisation_of_the_ions'_shifts_by_formal_charges_uC_per_cm2": {"r²SCAN+rVV10": 2.7, "PBEsol": 2.9, "LDA": 3.0}, "mean_angle_at_the_anions_that_join_octahedra_deg": {"r²SCAN+rVV10": 162.9, "PBEsol": 161.7, "LDA": 160.8}, "what_explains_them_in_r²SCAN+rVV10": {"by_element": {"Sr": {"mean_bond_A": 2.749, "shortest_bond_A": 2.577, "coordination": 8.5, "largest_shift_A": 0.14, "mean_PBEsol_born_charge_along_a_b_c_e": [2.55, 2.55, 2.5]}, "Ba": {"mean_bond_A": 2.885, "shortest_bond_A": 2.675, "coordination": 10.7, "largest_shift_A": 0.03, "mean_PBEsol_born_charge_along_a_b_c_e": [2.73, 2.73, 2.63]}, "Zr": {"mean_bond_A": 2.099, "shortest_bond_A": 2.091, "coordination": 6.0, "largest_shift_A": 0.02, "mean_PBEsol_born_charge_along_a_b_c_e": [6.0, 6.0, 6.03]}, "O": {"largest_shift_A": 0.43, "mean_PBEsol_born_charge_along_a_b_c_e": [-2.88, -2.88, -2.86]}}, "framework's_bonds": {"ideal": 48, "lost": 0, "new": 0}, "valence_edge": {"over_the_mean_potential_at_the_oxygen_cores_eV": 121.58, "elements'_shares": {"O": 0.97}}, "conduction_edge": {"over_the_mean_potential_at_the_oxygen_cores_eV": 125.68, "elements'_shares": {"Zr": 0.86, "O": 0.07}}}, "changes": {"from": "perovskite SrZrO₃, stress-free", "1000 over the mean static permittivity": {"r²SCAN+rVV10": -3.9, "PBEsol": -3.4, "LDA": -3.5, "methods_agree_on_the_sign": "yes"}, "the gap, in eV": {"r²SCAN+rVV10": -0.21, "PBEsol": -0.19, "LDA": -0.2, "HSE06": -0.23, "dielectric-dependent hybrid": -0.28, "methods_agree_on_the_sign": "yes"}}, "r²SCAN+rVV10_structure": {"cell_A": [[8.311, 0.0, 0.0], [0.0, 8.311, 0.0], [0.0, 0.0, 8.274]], "fractional_positions": {"Sr": "0.9849 0.9933 0.0000; 0.0067 0.5151 0.5000; 0.5067 0.0151 0.5000; 0.4849 0.4933 0.0000", "Ba": "0.0026 0.0019 0.5000; 0.9981 0.4974 0.0000; 0.4981 0.9974 0.0000; 0.5026 0.5019 0.5000", "Zr": "0.2483 0.2491 0.2505; 0.2483 0.2491 0.7495; 0.2509 0.7517 0.2495; 0.2509 0.7517 0.7505; 0.7509 0.2517 0.2495; 0.7509 0.2517 0.7505; 0.7483 0.7491 0.2505; 0.7483 0.7491 0.7495", "O": "0.2787 0.2328 0.0000; 0.0003 0.2254 0.2153; 0.2746 0.9997 0.2847; 0.2125 0.2831 0.5000; 0.0003 0.2254 0.7847; 0.2746 0.9997 0.7153; 0.2169 0.7875 0.0000; 0.0004 0.7583 0.2772; 0.2417 0.4996 0.2228; 0.2672 0.7213 0.5000; 0.0004 0.7583 0.7228; 0.2417 0.4996 0.7772; 0.7169 0.2875 0.0000; 0.5004 0.2583 0.2772; 0.7417 0.9996 0.2228; 0.7672 0.2213 0.5000; 0.5004 0.2583 0.7228; 0.7417 0.9996 0.7772; 0.7787 0.7328 0.0000; 0.5003 0.7254 0.2153; 0.7746 0.4997 0.2847; 0.7125 0.7831 0.5000; 0.5003 0.7254 0.7847; 0.7746 0.4997 0.7153"}}, "notes_on_the_results": {"doubts": ["In r²SCAN+rVV10, PBEsol and the LDA the cell is polar, so its permittivity may be a frozen ferroelectric's, and far from that at room temperature."]}, "run_times": ["a search with the learned potential PET-MAD, 3 runs (20 to 40 atoms): 70 to 216 s each on 16 vCPUs (AMD EPYC, Intel Xeon).", "PBEsol relaxation in VASP, 4 runs (40 atoms): 327 to 644 s each on 32 vCPUs (AMD EPYC, Intel Xeon).", "PBEsol forces on displaced atoms in VASP, 3 runs (40 atoms): 1,130 to 1,652 s each on 32 vCPUs (AMD EPYC, Intel Xeon).", "r²SCAN+rVV10 relaxation in VASP, 2 runs (40 atoms): 891 to 1,921 s each on 32 vCPUs (AMD EPYC, Intel Xeon).", "PBEsol permittivity and Born charges by perturbation theory in VASP, 2 runs (40 atoms): 2,158 to 2,512 s each on 32 vCPUs (Intel Xeon).", "r²SCAN+rVV10 forces on displaced atoms in VASP, 3 runs (40 atoms): 690 to 1,575 s each on 32 vCPUs (AMD EPYC).", "r²SCAN+rVV10 relaxation under constant forces in VASP (40 atoms): 1,774 s on 32 vCPUs (AMD EPYC).", "r²SCAN+rVV10 levels on a fine mesh in VASP (40 atoms): 1,401 s on 32 vCPUs (Intel Xeon).", "PBEsol relaxation under constant forces in VASP (40 atoms): 300 s on 32 vCPUs (Intel Xeon).", "PBEsol levels on a fine mesh in VASP, 2 runs (40 atoms): 479 to 685 s each on 32 vCPUs (AMD EPYC).", "LDA relaxation in VASP (40 atoms): 635 s on 32 vCPUs (Intel Xeon).", "LDA forces on displaced atoms in VASP (40 atoms): 838 s on 32 vCPUs (Intel Xeon).", "LDA permittivity and Born charges by perturbation theory in VASP (40 atoms): 2,041 s on 32 vCPUs (Intel Xeon).", "LDA relaxation under constant forces in VASP (40 atoms): 317 s on 32 vCPUs (Intel Xeon).", "LDA levels on a fine mesh in VASP (40 atoms): 714 s on 32 vCPUs (AMD EPYC).", "HSE06 single point in VASP, 3 runs (20 to 40 atoms): 317 to 964 s each on 32 vCPUs (AMD EPYC).", "dielectric-dependent hybrid single point in VASP (40 atoms): 942 s on 32 vCPUs (AMD EPYC).", "PBEsol relaxation in VASP, 6 runs (20 atoms): 110 to 1,376 s each on 16 vCPUs (AMD EPYC, Intel Xeon).", "PBEsol forces on displaced atoms in VASP, 3 runs (20 atoms): 511 to 1,087 s each on 16 vCPUs (AMD EPYC, Intel Xeon).", "r²SCAN+rVV10 relaxation in VASP, 3 runs (20 atoms): 866 to 1,271 s each on 16 vCPUs (AMD EPYC, Intel Xeon).", "PBEsol permittivity and Born charges by perturbation theory in VASP, 2 runs (20 atoms): 721 to 784 s each on 16 vCPUs (AMD EPYC).", "r²SCAN+rVV10 forces on displaced atoms in VASP, 4 runs (20 atoms): 717 to 1,099 s each on 16 vCPUs (AMD EPYC, Intel Xeon).", "LDA relaxation in VASP, 2 runs (20 atoms): 265 to 296 s each on 16 vCPUs (AMD EPYC).", "LDA forces on displaced atoms in VASP, 3 runs (20 atoms): 176 to 689 s each on 16 vCPUs (AMD EPYC).", "PBEsol levels on a fine mesh in VASP, 2 runs (20 atoms): 147 to 223 s each on 16 vCPUs (AMD EPYC, Intel Xeon)."]}